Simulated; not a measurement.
{"formula": "Y6FeSi2S14", "space_group": "P3", "property": "refractive index and optical absorption", "method": {"name": "r²SCAN by independent particles, moved to HSE06's gap, without excitons, local fields, phonons or spin–orbit coupling", "program": "dft", "known_error": "We have no test on magnets, and in our tests on 54 other crystals with direct gaps over 1.2 eV, it missed the refractive index measured below the gap by 3% on average."}, "notes": ["HSE06 can open a false gap in a magnetic chalcogenide, pnictide or intermetallic compound of V, Cr, Fe, Co or Ni that is really a metal, or make a real gap far too wide: in one of our tests three times the measured one.", "The onsets share the error of HSE06's gap. In our tests on 44 magnetic insulators of 3d metals, HSE06 missed the measured gap, mostly an edge of absorption, by 0.7 eV on average, and was usually too wide.", "The remaining notes are on the crystal's structure and ground state.", "r²SCAN can choose the wrong magnetic order, or give one to a crystal that really has none."], "caution": "Some of these results are doubtful; see the notes after them.", "values": {"refractive_index_at_long_wavelengths": 2.38, "electronic_permittivity": 5.68, "refractive_index_at_589_nm": 2.47, "refractive_index_at_589_nm_by_polarisation": {"across c": 2.48, "along c": 2.46}, "birefringence_at_long_wavelengths": 0.019, "birefringence_at_589_nm": 0.024, "abbe_number": 22, "onset_of_direct_absorption_at_1_per_μm_eV": 3.47, "onset_above_band_gap_eV": 0.67, "onset_of_direct_absorption_at_10_per_μm_eV": 4.13, "direct_absorption_at_589_nm_per_μm": 0, "efficiency_of_an_ideal_solar_cell_0.5_μm_thick_by_direct_absorption_percent": 1.7}, "structure": {"cell": {"a": 9.82, "c": 5.695}, "sites": [["Y", "3d", 0.1311, 0.358, 0], ["Y", "3d", 0.356, 0.2253, 0.4982], ["Fe", "1a", 0, 0, 0.7859], ["Si", "1b", "1/3", "2/3", 0.4159], ["Si", "1c", "2/3", "1/3", 0.9094], ["S", "1b", "1/3", "2/3", 0.7841], ["S", "1c", "2/3", "1/3", 0.278], ["S", "3d", 0.0927, 0.2463, 0.5449], ["S", "3d", 0.1057, 0.5832, 0.2678], ["S", "3d", 0.2478, 0.1568, 0.0244], ["S", "3d", 0.5233, 0.1057, 0.7617]], "relaxed_in": "r²SCAN", "starting_structure": "a calculated one from the Materials Project"}, "ground_state": {"method": "r²SCAN", "program": "dft", "energy_above_hull_meV_per_atom": 0, "magnetic_order": "antiferromagnetic", "kind_of_order_is_decided_in_this_method": false}, "notes_on_the_results": {"notes": ["Every transition is moved up by 1.82 eV, which makes the least direct gap 2.82 eV, as in HSE06. The band gap in HSE06 is 2.80 eV, and without phonons nothing is absorbed between the two.", "The transition across r²SCAN's least direct gap is forbidden or nearly so: its Kane energy 2|p|²/m is under 0.01 eV. The first transition at that point whose mean Kane energy is 1 eV or more lies 2.63 eV higher.", "Direct absorption that is under 1 per μm, but can still matter in a thick piece, begins at the least direct gap of 2.82 eV.", "Some polarisation reaches 1 per μm at 2.83 eV, but from 2.90 to 3.44 eV none does, and only at 3.52 eV do they all. By axis, it is first reached at 2.84 eV across c and 3.46 eV along c. In between, the strongest absorption falls back to 0.00 per μm, at 3.00 eV.", "Up to 10 eV, the mean ε₂, smoothed, has a peak of 11 at 7.4 eV.", "Sunlight (AM1.5G) offers 3.1 mA/cm² above the band gap of 2.80 eV, of which a film 500 nm thick on a mirror, with no reflection at its front, absorbs 0.8. With only the radiative loss of a perfect absorber with that gap, a film's efficiency would be 1.7%. That is as uncertain as the absorption near the edge.", "The shift exceeds the gap that it corrects, so the strength of the absorption near the edge is uncertain. Where that absorption is strong, the index is uncertain too, even at long wavelengths. In a magnet one shift for all transitions is crude, and those within an ion's own shell, which colour many such crystals, are missing. Its magnetic order, with its orbitals, has less symmetry than the given structure, and so adds to any difference between polarisations. Domains, or warmth, would average that part out.", "The order of its spins splits polarisations that the given structure makes alike, so the spread of the onsets is unsure, and the birefringence may owe something to that order.", "A weaker band lies below the main absorption, and the onset at 1 per μm may be either's.", "The remaining notes are on the crystal's structure and ground state.", "The magnetic order is undecided, since the lowest states are too close to rank with confidence.", "A distortion to a lower symmetry strains the crystal by up to 0.4% and shifts atoms by up to 0.04 Å, which is averaged out in the structure that is given.", "Without a U, the gap in r²SCAN of a compound with moments on an open d shell can be several times too narrow."]}, "run_times": {"this_property": ["HSE06 single point with band energies (46 atoms, 8 k-points, bands at 4 k-points, spin-polarised): 4.2 min on 32 vCPUs (AMD EPYC).", "r²SCAN single point with independent-particle optics, 2 runs (46 atoms, 48 k-points, spin-polarised): 11 min (1 k-point for the optics, 134 empty bands) and 3.0 h (250 empty bands) on 16 vCPUs (AMD EPYC).", "Together these used 53 vCPU-hours."]}}